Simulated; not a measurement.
{"formula": "Ba2Cu3O4F2", "space_group": "I4/mmm", "property": "magnetic ground state among collinear orders", "method": {"name": "r²SCAN", "program": "dft", "known_error": "On insulators without a U in our tests, it told rightly whether a magnet has a net moment or is an antiferromagnet in 124 of 135, missed measured ordered moments by 0.4 μB on average, and gave an order to 9 of 22 that really have none. Its competing phases and elements may have used one too. Put on one zero, their energies agreed within 0.13 meV per atom in nine of ten, but about one magnetic run in fifty ended in another state."}, "notes": ["The moments are spins alone, and a site's is that within a sphere whose radius is about 0.4 of its atom's shortest bond.", "A label such as Cu1 counts that element's sites, in the structure's order."], "caution": "Some of these results are doubtful; see the notes after them.", "values": {"magnetic_order": "ferrimagnetic", "kind_of_order_is_decided_in_this_method": false, "net_moment_μB_per_formula_unit": 1.0, "magnetisation_T": 0.072, "site_moments_μB": {"Cu1": 0.63, "Cu2": [0.53, -0.53], "O": 0.09}, "list_of_orders": [{"order": "the ground state's order (spins opposed in half of the Cu1–Cu2 pairs at 2.72 Å, all of the Cu2–Cu2 pairs at 3.85 Å, none of the Cu1–Cu1 pairs at 5.45 Å, none of the Cu2–Cu2 pairs at 5.45 Å, all at 5.48 Å and none of the Cu1–Cu1 pairs at 6.69 Å)", "energy_meV_per_magnetic_atom": -65}, {"order": "spins opposed in half of the Cu1–Cu2 pairs at 2.72 Å, all of the Cu2–Cu2 pairs at 3.85 Å, none of the Cu1–Cu1 pairs at 5.45 Å, none of the Cu2–Cu2 pairs at 5.45 Å, none at 5.48 Å and all of the Cu1–Cu1 pairs at 6.69 Å", "energy_meV_per_magnetic_atom": -64}, {"order": "spins opposed in all of the Cu1–Cu1 pairs at 5.45 Å and half at 6.69 Å (0.6 μB on only 1/3 of the Cu)", "energy_meV_per_magnetic_atom": -8.7}, {"order": "parallel spins (0.2 to 0.6 μB on Cu)", "energy_meV_per_magnetic_atom": 0}]}, "structure": {"cell": {"a": 5.458, "c": 10.837}, "sites": [["Ba", "4e", 0, 0, 0.3186], ["Cu", "2a", 0, 0, 0], ["Cu", "4c", 0, 0.5, 0], ["O", "8h", 0.2477, 0.2477, 0], ["F", "4d", 0, 0.5, 0.25]], "relaxed_in": "r²SCAN", "starting_structure": "a calculated one from the Open Quantum Materials Database"}, "ground_state": {"method": "r²SCAN", "program": "dft", "energy_above_hull_meV_per_atom": 39}, "notes_on_the_results": {"notes": ["By their coarse meshes of k-points, the list's energies can be several meV off.", "The magnetic order is undecided, since the lowest states are too close to rank with confidence. One of them has opposed spins and no net moment, and the values are for another. Spins are opposed in half of the Cu1–Cu2 pairs at 2.73 Å and in all of the Cu2–Cu2 pairs at 3.86 Å. The pairs that O bridges at over 140° are Cu–O–Cu at 3.86 Å (179°), all opposed.", "This is the lowest state found from ten collinear starts. The list's distances and energies, per Cu, are from rougher runs with fewer k-points, on the structure relaxed from parallel spins. With the two compared states relaxed and with the full k-points, this state lies 65 meV per Cu below parallel spins. The list leaves out further states, from +0.3 up.", "Without a U, the gap in r²SCAN of a compound with moments on an open d shell can be several times too narrow."]}}